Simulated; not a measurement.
{"formula": "Co2PdPtGe2", "space_group": "P4mm", "property": "relaxed structure and formation energy", "method": {"name": "r²SCAN", "program": "our DFT code", "known_error": "On magnetic metals in our tests, it missed measured formation enthalpies by 0.08 eV per atom and volumes by 2% on average. Its competing phases and elements may have used any of our builds. Put on one zero, their energies agreed within 0.13 meV per atom in nine of ten, but about one magnetic run in fifty ended in another state."}, "notes": ["A learned potential took the relaxation's first steps, and DFT finished it. No distortion of lower symmetry was looked for, except any that an order of spins or orbitals brings, so the crystal may be unstable against one.", "The values with spin–orbit coupling rest on a further run, with no atom moved and the spins started along c. All the others leave it out. In our tests on six compounds, our DFT code and VASP differed by 0.01 eV per atom on average in the coupling's effect on the formation energy.", "The hull is built from a list of measured and predicted phases of these elements, in the same method. Most of those were relaxed by a learned potential and then loosely by DFT, which in a few left the potential's cell as it was.", "In our tests the cohesive energies of 22 transition metals missed by 0.4 eV per atom on average, and a compound carries its elements' errors in proportion.", "The states at the Fermi level are averaged over about 0.1 eV.", "A label such as Ge1 counts that element's sites, in the structure's order.", "Our list of phases has no other structure of this formula, so none was compared.", "r²SCAN puts the magnetic metals Cr, Fe and Co too low in energy beside many of their compounds, so one that has been made can seem unstable, most of all where that element is among its competing phases. In our tests, the formation energies of CoSb, Co₂P, Zr₂Co, HfCo₂, FeGe, FeSi and Cr₃Si lay about 0.1 to 0.2 eV per atom above measured ones, but those of Pt's alloys with Cr or Fe (CrPt₃, FePt, FePt₃ and Fe₃Pt) lay about as far below.", "r²SCAN can give a metal moments that are too large, or that the real one lacks, and can choose the wrong order."], "caution": "Some of these results are doubtful; see the notes after them.", "values": {"formation_energy_eV_per_atom": -0.197, "energy_above_hull_meV_per_atom": 115, "cohesive_energy_eV_per_atom": 4.7, "band_gap_eV": 0.0, "states_at_fermi_level_per_eV_per_atom": 0.27, "unenhanced_sommerfeld_coefficient_mJ_per_K2_per_mol_of_atoms": 0.63, "density_g_per_cm3": 11.39, "volume_Å3_per_atom": 13.72, "magnetic_order": "antiferromagnetic", "kind_of_order_is_decided_in_this_method": true, "net_moment_μB_per_formula_unit": 0.0, "formation_energy_with_spin_orbit_eV_per_atom": -0.185, "band_gap_with_spin_orbit_eV": 0.0, "states_at_fermi_level_with_spin_orbit_per_eV_per_atom": 0.28, "dimensions_of_bonding": 3, "is_polar": true, "nearest_neighbours_Å": {"Co–Ge": 2.39, "Pd–Ge": 2.44, "Pt–Ge": 2.47}, "neighbours": {"Co": "4 Ge at 2.39 Å, 4 Co at 2.57 Å, 2 Pt at 2.86 Å and 2 Pd at 2.88 Å [cuboctahedron]", "Pd": "5 Ge (1 at 2.44 and 4 at 2.66 Å), 4 Co at 2.88 Å and 4 Pt at 3.13 Å", "Pt": "5 Ge (1 at 2.47 and 4 at 2.65 Å), 4 Co at 2.86 Å and 4 Pd at 3.13 Å", "Ge1": "4 Co at 2.39 Å, 1 Pd at 2.44 Å and 4 Pt at 2.65 Å", "Ge2": "4 Co at 2.39 Å, 1 Pt at 2.47 Å and 4 Pd at 2.66 Å"}, "shortest_distances_of_other_pairs_Å": {"Pd–Pd": 3.63, "Pt–Pt": 3.63, "Ge–Ge": 3.63}, "lowest_mixture_of_other_formulas": [{"formula": "CoPt3Ge4", "space_group": "Pm", "share_of_atoms": 0.333, "formation_energy_eV_per_atom": -0.392, "structure_is_by_analogy": true}, {"formula": "Pd2Ge", "space_group": "P-62m", "share_of_atoms": 0.25, "formation_energy_eV_per_atom": -0.522, "structure_is_from": "the Materials Project"}, {"formula": "Co", "share_of_atoms": 0.25}, {"formula": "CoPtGe2", "space_group": "P2_1/m", "share_of_atoms": 0.167, "formation_energy_eV_per_atom": -0.311, "structure_is_by_analogy": true}], "energy_above_that_mixture_meV_per_atom": 115}, "structure": {"cell": {"a": 3.634, "c": 6.233}, "sites": [["Co", "2c", 0.5, 0, 0], ["Pd", "1a", 0, 0, 0.3578], ["Pt", "1b", 0.5, 0.5, 0.6455], ["Ge", "1a", 0, 0, 0.7499], ["Ge", "1b", 0.5, 0.5, 0.2489]], "relaxed_in": "r²SCAN", "before_relaxation": {"source": "a calculated one from the Open Quantum Materials Database", "space_group": "P4mm", "cell": {"a": 3.655, "c": 6.253}, "sites": [["Co", "2c", 0.5, 0, 0], ["Pd", "1a", 0, 0, 0.3611], ["Pt", "1b", 0.5, 0.5, 0.6418], ["Ge", "1a", 0, 0, 0.7575], ["Ge", "1b", 0.5, 0.5, 0.2422]]}}, "notes_on_the_results": {"notes": ["The formation energy is relative to ferromagnetic fcc Co (lower in r²SCAN than its usual form), fcc Pd (ferromagnetic in r²SCAN, unlike the real metal; the moments lower that metal by about 10 meV per Pd atom), fcc Pt and diamond Ge.", "In its magnetic order, a distortion strains the crystal by up to 1.4% and shifts atoms by up to 0.06 Å, which is averaged out in the structure that is given.", "It has no gap, as the valence and conduction bands overlap, by at least 0.41 eV.", "With spin–orbit coupling it has no gap, as the valence and conduction bands overlap by at least 0.40 eV. Without it there is none, as they overlap by at least 0.41 eV. The two overlaps come from different k-points, so a change in them needn't all be the coupling's."]}, "run_times": {"relaxation_and_ground_state": ["The learned potential PET-OMat, first guess at the structure, which DFT may not use (6 atoms): 8 s on 4 vCPUs (Intel Xeon).", "Our DFT code, r²SCAN single point, 7 runs: from 7 s (6 atoms, 100 k-points, spin-polarised) to 85 s (12 atoms, 256 k-points, spin-polarised, light settings) on 4 vCPUs (AMD EPYC), summing to 4.2 min.", "Our DFT code, r²SCAN single point, 8 runs (spin-polarised): from 19 s (12 atoms, 576 k-points) to 75 s (24 atoms, 288 k-points) on 16 vCPUs (AMD EPYC), summing to 5.1 min.", "Our DFT code, r²SCAN relaxation, 2 runs (6 atoms): 21 s (486 k-points, 6 steps) and 33 s (432 k-points, spin-polarised, 5 steps) on 4 vCPUs (AMD EPYC).", "Our DFT code, r²SCAN relaxation, 4 runs (spin-polarised): from 19 s (12 atoms, 256 k-points, 5 steps) to 1.8 min (24 atoms, 120 k-points, 8 steps) on 16 vCPUs (AMD EPYC), summing to 3.9 min.", "Our DFT code, r²SCAN single point, 2 runs (spin-polarised, light settings): 60 s (12 atoms, 256 k-points) and 9.3 min (6 atoms, 512 k-points) on 4 vCPUs (AMD EPYC).", "Our DFT code, r²SCAN single point with band energies, 2 runs (24 atoms, 288 k-points, spin-polarised): 89 s (bands at 8 k-points) and 3.0 min (bands at 118 k-points) on 16 vCPUs (AMD EPYC).", "Our DFT code, r²SCAN single point with density of states (24 atoms, 54 k-points, 432-point k-mesh for the density of states, spin-polarised): 48 s on 16 vCPUs (AMD EPYC).", "Our DFT code, r²SCAN+SOC single point with density of states (24 atoms, 54 k-points, 432-point k-mesh for the density of states): 2.3 min on 16 vCPUs (AMD EPYC).", "Our DFT code, r²SCAN+SOC single point with band energies (24 atoms, 54 k-points, bands at 10 k-points): 64 s on 16 vCPUs (AMD EPYC).", "Together these used 5.7 vCPU-hours."]}}